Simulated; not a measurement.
{"formula": "YWB4", "space_group": "Pbam", "property": "point defect", "of": {"defect": "B vacancy", "site": ["B", "4h", 0.214, 0.8139, 0.5]}, "method": {"name": "HSE06 supercell at one k-point, with the atoms held where r²SCAN left them after a search in PBEsol, and corrected for its size", "program": "VASP 6.6.1, with our DFT code for the band gap and the permittivities, our DFT code for the step to the valence-band top, and pydefect 0.10.1 for the correction", "known_error": "This sort of defect wasn't checked systematically, but donors' levels deeper than 0.1 eV were 0.3 eV from measured ones on average, and anion vacancies' 0.5 eV. Any check of this hybrid's levels against measurement, here or in the notes, used r²SCAN's step from the supercell's highest filled level to the valence-band top. None was repeated with the hybrid's own step, which is used here. That step is calculated in our DFT code, and is taken to be the same in VASP."}, "notes": ["The remaining notes are on the crystal's structure and ground state.", "In an intermetallic compound, boride, carbide or silicide of a transition metal, the gap in r²SCAN can be too wide as well as too narrow."], "caution": "Some of these results are doubtful; see the notes after them.", "structure": {"cell": {"a": 6.03, "b": 11.653, "c": 3.62}, "sites": [["Y", "4g", 0.1272, 0.1494, 0], ["W", "4g", 0.1297, 0.4161, 0], ["B", "4h", 0.024, 0.693, 0.5], ["B", "4h", 0.1136, 0.5472, 0.5], ["B", "4h", 0.1341, 0.9681, 0.5], ["B", "4h", 0.214, 0.8139, 0.5]], "relaxed_in": "r²SCAN", "starting_structure": "a calculated one from the Materials Project"}, "values": {"host_band_gap_eV": 0.42, "stable_charges": [1, 0], "further_charges_may_be_stable": true, "transition_levels": [{"charges": "+1/0", "above_valence_band_eV": 0.15, "below_conduction_band_eV": 0.27}]}, "ground_state": {"method": "r²SCAN", "program": "our DFT code", "energy_above_hull_meV_per_atom": 0, "magnetic_order": "none"}, "notes_on_the_results": {"notes": ["Charges from +3 to −1 were calculated, in a supercell of 96 atoms whose images lie 9.4 Å apart. There, at one mean-value k-point, away from Γ, VASP relaxed 15 defect structures with PBEsol, and then, with r²SCAN, the best at each charge that the defect held. A relaxation stops, often at its first step in the second functional, once it is predicted to gain under 4 meV more in the first or 8 meV in the second, and that gain is counted. One that runs out of steps may have up to 50 meV left. The size correction (after Kumagai and Oba) uses a static permittivity of 28 to 33 by axis, from our DFT code's perturbation theory with r²SCAN. That functional gives this crystal a direct gap of only 0.43 eV, so the permittivity is a rough one, from a coarse k-mesh that avoids the points of high symmetry. Of three sites it is on the one that is lowest at a charge of +1, by 0.49 and 0.95 eV in PBEsol. Its other charges were started only there, and on another site its levels may differ. Of the four sites that B has, only three were calculated.", "VASP then ran HSE06 on two of the defect's structures and on the perfect cell, with the atoms held. Those are the states that were stable in r²SCAN or might become so, and the hybrid hasn't tested any other charge. The valence-band top is the perfect cell's highest level, moved by HSE06's own step from its k-point to the true top, and the gap of 0.4 eV is HSE06's by our DFT code. These values leave out spin–orbit coupling, which hardly changes the ground state's gap. The step from the perfect cell's highest filled level to the valence-band top is 0.48 eV, by two HSE06 runs in our DFT code on r²SCAN's structures: the perfect supercell at its one k-point, and the crystal's own cell on a k-mesh. Having only one k-point shifts that level, usually downwards through the exact exchange, and counting the step from it cancels that error.", "As the Fermi level rises through the gap, the defect's charge seems to go from +1 to 0. (+1/0) lies 0.15 eV above the valence-band top and 0.27 eV below the conduction-band bottom. No negative state was found to be stable in the gap.", "Counting from the valence-band top, the study from r²SCAN's energies, in the same gap, has (+1/0) at 0.18 eV.", "At a charge of +1, its 3 nearest B (at first 1.82 to 1.87 Å away) move about 0.2 Å outwards. At a charge of 0, with one unpaired electron and 40% of the atoms' spin on one B and two W, its 3 nearest B (at first 1.82 to 1.87 Å away) move about 0.15 Å outwards.", "The study in r²SCAN has these doubts, which the hybrid hasn't tested. A separate search, for the crystal's doping limits, found this defect lower, with a formation energy at the valence-band top of 2.46 eV at a charge of −1, though perhaps on another site. So a stable charge or a level may be missing or wrong here."]}, "run_times": {"this_property": ["Our DFT code, r²SCAN single point (24 atoms, 32 k-points): 9 s on 4 vCPUs (AMD EPYC).", "Our DFT code, HSE06 single point with band energies, 3 runs (24 atoms, 64 k-points): from 3.4 min (bands at 6 k-points) to 3.6 min (bands at 8 k-points) on 16 vCPUs (AMD EPYC), summing to 10 min.", "Our DFT code, r²SCAN single point with band energies (24 atoms, 72 k-points, bands at 4 k-points): 16 s on 4 vCPUs (AMD EPYC).", "Our DFT code, r²SCAN DFPT permittivity and Born charges with their ground state (24 atoms, 30 k-points): 2.6 min on 16 vCPUs (AMD EPYC).", "Our DFT code, r²SCAN DFPT Γ-point phonons with their ground state (24 atoms, 30 k-points): 17 min on 16 vCPUs (AMD EPYC).", "pydefect, finite-size charge corrections, 16 runs: 2 to 8 s each on 4 vCPUs, summing to 55 s.", "Our DFT code, HSE06 single point of the perfect supercell for the step to the valence-band top (96 atoms, 1 k-point): 31 s on 16 vCPUs (Intel Xeon).", "Our DFT code, HSE06 single point with band edges for the step to the valence-band top (24 atoms, 84 k-points): 35 s on 16 vCPUs (Intel Xeon).", "Its runs, timed or not, include those on the perfect crystal, and the semilocal search for the defect's structures."]}}